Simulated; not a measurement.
{"formula": "La2Ru12Si7", "space_group": "P-6", "property": "optical response and colour of a metal", "method": {"name": "r²SCAN", "program": "dft", "known_error": "In our tests on 21 metals, its reflectance near 633 nm missed the measured one by 4 percentage points in the median, but by 19 to 28 in copper, TiN and AuAl₂, and in an earlier test by 38 in VN."}, "notes": ["The spectrum is that of independent particles, without local fields or spin–orbit coupling. The free electrons' damping isn't calculated, but taken as 0.1 eV. The transitions between bands are smeared by 0.1 eV, and their lifetimes, which would smooth peaks and dips, are left out.", "A reflectance is a flat surface's at normal incidence, and the colour is that of its mirror reflection in daylight. They and ε are means over polarisations. The film is free-standing and has that mean ε, and the sunlight is AM1.5G. The sphere is far smaller than the wavelength, and a value for a range is a mean over photon energy.", "r²SCAN misplaces the f levels of La, so the transitions from or to them are unreliable.", "The lowest plasmon is taken as the first energy at which ε₁ rises through zero with an ε₂ under 2, or under 5 if that zero is sharp. The strongest peak of energy loss can lie far higher. Over 8 eV ε₁ often grazes zero, so the plasmon can be many eV wide, and another zero could have counted. Its energy hasn't been tested against measurement."], "structure": {"cell": {"a": 9.621, "c": 3.971}, "sites": [["La", "1a", 0, 0, 0], ["La", "1d", "1/3", "2/3", 0.5], ["Ru", "3j", 0.098, 0.3953, 0], ["Ru", "3j", 0.3941, 0.2052, 0], ["Ru", "3k", 0.0479, 0.7649, 0.5], ["Ru", "3k", 0.5614, 0.1277, 0.5], ["Si", "1e", "2/3", "1/3", 0], ["Si", "3j", 0.0632, 0.6271, 0], ["Si", "3k", 0.2778, 0.0398, 0.5]], "relaxed_in": "r²SCAN", "starting_structure": "a calculated one from the Alexandria database"}, "values": {"unscreened_plasma_energy_of_free_electrons_eV": 2.03, "least_unscreened_plasma_energy_over_polarisations_eV": 1.38, "polarisation_of_plasmon_and_onset": "along c", "lowest_plasmon_eV": 20.77, "interband_onset_eV": null, "reflectance_percent": {"450 nm": 51, "550 nm": 57, "633 nm": 56, "650 nm": 56}, "permittivity_at_633_nm": {"ε1": 1.4, "ε2": 25}, "interband_ε2": {"0.5 eV": 95, "0.75 eV": 56, "1 eV": 41, "1.25 eV": 35, "1.5 eV": 25, "2 eV": 25, "3 eV": 15, "5 eV": 8.4}, "colour_CIELAB": {"L*": 80, "a*": -2, "b*": 5, "C*": 5}, "sunlight_absorbed_by_an_opaque_piece_percent": 41, "daylight_through_a_10_nm_film_percent": 20, "width_of_hyperbolic_range_eV": 0.0, "absorption_of_a_small_sphere_in_water_um2_per_um3": {"400 to 700 nm": 14, "700 to 1350 nm": 4.7}, "mean_interband_ε2_from_800_to_2500_nm": 46}, "ground_state": {"method": "r²SCAN", "program": "dft", "energy_above_hull_meV_per_atom": 63, "magnetic_order": "none"}, "notes_on_the_results": {"notes": ["The free electrons' plasma energy is 2.03 eV (1.4 across c and 2.9 along c). The plasmon is given for light polarised along c, where the crystal conducts best. That polarisation's ε₁ first rises through zero at 1.32 eV, but with an ε₂ of 28 that is too damped to count as a plasmon. The lowest zero that is sharp, or has little loss, is the plasmon at 20.77 eV.", "For light polarised along c, the ε₂ of the transitions between bands is already over 1 at 0.3 eV, the lowest energy that is looked at, so no onset is given. A clear window, in which it stays under 1 just above the plasmon, is looked for only where the plasmon lies under 5 eV.", "At 633 nm, depending on the polarisation, it reflects 58% across c and 54% along c, a contrast of 4 points.", "The absorption of a small sphere of it in water has no strong, clear peak between 0.5 and 5 eV, but rises to 54 μm² per μm³ by 5 eV. The sphere's plasmon needs ε₁ near −3.5 and a small ε₂.", "From 5.51 eV to 5.89 eV, ε₁ is negative for one polarisation and positive for another, and that is the widest of several such stretches. But to count as hyperbolic it has to be larger in size than ε₂ in both, and no such range is 0.05 eV wide. Within that stretch it comes nearest at 5.68 eV, where ε is 0.24 + 7.7i across c and −0.52 + 7.0i along c."]}, "run_times": {"this_property": ["r²SCAN single point with independent-particle optics (21 atoms, 275 k-points, 305 bands, k·p interpolation between the k-points): 2.1 min on 16 vCPUs (Intel Xeon)."]}}